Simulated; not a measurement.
{"formula": "Ag2ZnSiS4", "space_group": "Pmn2_1", "property": "point defect", "of": {"defect": "Yb on Ag's site"}, "method": {"name": "HSE06 supercell at one k-point, with the atoms held where r²SCAN left them after a search in PBEsol, and corrected for its size", "program": "VASP 6.6.1, with our DFT code for the band gap and the permittivities, and pydefect 0.10.1 for the correction", "known_error": "Levels of a 4f shell weren't checked against measurement, but in r²SCAN Eu's lay 1.1 and 2.9 eV nearer the valence band, in two crystals, than an empirical model of spectra puts them."}, "notes": ["Charges from +2 to −1 were calculated, in a supercell of 48 atoms whose images lie 9.5 Å apart. There, at one mean-value k-point, away from Γ, VASP relaxed 13 defect structures with PBEsol, and then, with r²SCAN, the best at each charge that the defect held. A relaxation stops, often at its first step in the second functional, once it is predicted to gain under 4 meV more in the first or 8 meV in the second, and that gain is counted. One that runs out of steps may have up to 50 meV left. The size correction (after Kumagai and Oba) uses a static permittivity of 7.9 to 8.8 by axis.", "VASP then ran HSE06 on four of the defect's structures and on the perfect cell, with the atoms held. Those are the states that were stable in r²SCAN or might become so, with any other spin that lay lowest in PBEsol but that neither of the two could hold, and the hybrid hasn't tested any other charge. The valence-band top is the perfect cell's highest level, moved by r²SCAN's step from its k-point to the true top, and the gap of 2.5 eV is HSE06's by our DFT code.", "The remaining notes are on the crystal's structure and ground state.", "r²SCAN puts Cu's and Ag's filled d levels too high, so such a compound's gap is typically 0.6 to 1.1 eV too narrow, and can close."], "caution": "Some of these results are doubtful; see the notes after them.", "values": {"stable_charges": null, "transition_levels": null}, "structure": {"cell": {"a": 7.321, "b": 7.045, "c": 6.444}, "sites": [["Ag", "4b", 0.2395, 0.1662, 0], ["Zn", "2a", 0, 0.3614, 0.4809], ["Si", "2a", 0, 0.6637, 0.9849], ["S", "2a", 0, 0.3909, 0.8452], ["S", "2a", 0, 0.6522, 0.3152], ["S", "4b", 0.2387, 0.8196, 0.8904]], "relaxed_in": "r²SCAN", "starting_structure": "a calculated one from the Open Quantum Materials Database"}, "ground_state": {"method": "r²SCAN", "program": "our DFT code", "energy_above_hull_meV_per_atom": 14, "magnetic_order": "none"}, "notes_on_the_results": {"notes": ["Its levels in HSE06 aren't settled, since not every run finished soundly.", "Counting from the valence-band top, the study from r²SCAN's energies, in the same gap, has (+1/0) not settled.", "These further numbers aren't settled. By HSE06's own states, at +1, 0 and −1, the charge is +1 throughout the gap.", "The remaining notes are on the crystal's structure and ground state.", "The crystal lies 14 meV per atom above another structure of this formula, one from the Materials Project in space group Pc."]}, "run_times": {"this_property": ["Our DFT code, r²SCAN single point (16 atoms, 36 k-points): 12 s on 4 vCPUs (AMD EPYC).", "Our DFT code, HSE06 single point (16 atoms, 36 k-points): 84 s on 16 vCPUs (AMD EPYC).", "Our DFT code, r²SCAN single point with band energies (16 atoms, 54 k-points, bands at 4 k-points): 16 s on 4 vCPUs (AMD EPYC).", "Our DFT code, r²SCAN DFPT Γ-point phonons, permittivity and Born charges with their ground state (16 atoms, 48 k-points, 150-point k-mesh for the density and further k-points of its own for the field's response): 2.2 min on 16 vCPUs (AMD EPYC).", "pydefect, finite-size charge corrections, 15 runs: 2 to 4 s each on 4 vCPUs (AMD EPYC), summing to 39 s.", "Its runs, timed or not, include those on the perfect crystal, and the semilocal search for the defect's structures."]}}